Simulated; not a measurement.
{"formula": "Ba2GaSn3", "space_group": "Pmm2", "property": "Mössbauer parameters", "of": {"nucleus": "119Sn"}, "method": {"name": "r²SCAN", "program": "dft", "known_error": "In our tests its isomer shifts missed 27 measured ones by 0.12 mm/s on average, and its splittings were typically a quarter off, and too large for tin(II)."}, "notes": ["The parameters are for atoms at rest. Velocities are for the γ ray of 23.87 keV. The splitting has the sign of eQVzz, for the excited level's tabulated quadrupole moment Q of −132 mb (Stone, IAEA, INDC(NDS)-0833, 2021). A site's number counts its element's sites in the structure's order.", "The isomer shift is against CaSnO₃ or SnO₂, from the density at the nucleus by a straight line that is fitted to the measured shifts of 27 sites. How well it ranks similar crystals hasn't been tested.", "Spin–orbit coupling is left out, which can move the gradients at and beside Sn. In our tests it moved some heavy elements' by next to nothing, and Bi's in Bi₂Se₃ by over half.", "Where the asymmetry is near 1, the signs and Vzz's axis say little."], "caution": "The crystal's structure or ground state is in some doubt; see the notes after the results.", "structure": {"cell": {"a": 4.671, "b": 5.071, "c": 8.639}, "sites": [["Ba", "1a", 0, 0, 0], ["Ba", "1c", 0.5, 0, 0.4961], ["Ga", "1b", 0, 0.5, 0.6648], ["Sn", "1b", 0, 0.5, 0.3526], ["Sn", "1d", 0.5, 0.5, 0.1593], ["Sn", "1d", 0.5, 0.5, 0.8157]], "relaxed_in": "r²SCAN", "starting_structure": "a calculated one from the Alexandria database"}, "values": {"sites": {"Sn1": {"isomer_shift_mm_per_s": 2.09, "quadrupole_splitting_mm_per_s": 1.2, "Vzz_1e21_V_per_m2": -14.3, "asymmetry": 0.27, "Vzz_axis": "along b"}, "Sn2": {"isomer_shift_mm_per_s": 2.17, "quadrupole_splitting_mm_per_s": 1.4, "Vzz_1e21_V_per_m2": -16.5, "asymmetry": 0.39, "Vzz_axis": "along b"}, "Sn3": {"isomer_shift_mm_per_s": 2.08, "quadrupole_splitting_mm_per_s": -1.15, "Vzz_1e21_V_per_m2": 12.1, "asymmetry": 0.96, "Vzz_axis": "along c (towards a neighbouring Sn)"}}, "mean_isomer_shift_mm_per_s": 2.12}, "ground_state": {"method": "r²SCAN", "program": "dft", "energy_above_hull_meV_per_atom": 81, "magnetic_order": "none"}, "notes_on_the_results": {"notes": ["By Löwdin's projections, Sn1's valence shell holds 1.33 s and 2.76 p electrons, of which the p orbital along the axis of Vzz holds 1.09 electrons, and the two across it 0.84 each on average; Sn2's valence shell holds 1.40 s and 2.77 p electrons, of which the p orbital along the axis of Vzz holds 1.11 electrons, and the two across it 0.83 each on average; Sn3's valence shell holds 1.32 s and 2.76 p electrons, of which the p orbital along the axis of Vzz holds 0.81 electrons, and the two across it 0.98 each on average. These counts move charge from anions to cations, so they compare only between sites with like neighbours, and to about 0.03 electron. In our tests such counts followed large changes of a gradient, but not always those of about 10%. In a few test crystals an s electron was worth about +3.6 mm/s of shift, and a p electron −0.4.", "The remaining notes are on the crystal's structure and ground state.", "Another structure of this formula, one from Alexandria in space group Cm, lies 62 meV per atom below the crystal."]}, "run_times": {"this_property": ["r²SCAN single point with electric field gradients (6 atoms, 1,920 k-points): 30 s on 16 vCPUs (Intel Xeon).", "r²SCAN single point with electric field gradients (6 atoms, 900 k-points): 78 s on 4 vCPUs (Intel Xeon).", "r²SCAN single point (6 atoms, 432 k-points): 60 s on 4 vCPUs (Intel Xeon).", "Together these used 17 vCPU-minutes."]}}